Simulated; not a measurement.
{"formula": "Ra2GdMoO6", "space_group": "I4/mmm", "property": "magnetic ground state among collinear orders", "method": {"name": "r²SCAN+U (U = 2.7 eV on Mo)", "program": "dft", "known_error": "On oxides and halides with a U in our tests, it told rightly whether a magnet has a net moment or is an antiferromagnet in 158 of 184, missed measured ordered moments by 0.3 μB on average, and gave an order to 10 of 11 that really have none."}, "notes": ["The moments are spins alone, and a site's is that within a sphere whose radius is about 0.4 of its atom's shortest bond. That holds only a third to three quarters of a 4d or 5d ion's spin.", "A label such as O1 counts that element's sites, in the structure's order.", "The values with spin–orbit coupling rest on a further run, with no atom moved and the spins started along c. All the others leave it out.", "Nearly all the compounds of Ra from which the hull is built are copies of like elements' compounds, so a missing competing phase is likelier than usual.", "The gap in r²SCAN+U may be too narrow, but a U on Mo or W can also open a gap in a crystal that is really a metal."], "caution": "Some of these results are doubtful; see the notes after them.", "values": {"magnetic_order": "antiferromagnetic", "kind_of_order_is_decided_in_this_method": true, "net_moment_μB_per_formula_unit": 0.0, "site_moments_μB": {"Gd": [6.84, -6.84], "Mo": [0.52, -0.52], "O1": [0.03, -0.03]}, "with_spin_orbit": {"sizes_of_spin_moments_μB": {"Gd": 6.8, "Mo": 0.52}}, "without_it_on_the_same_k_points": {"sizes_of_spin_moments_μB": {"Gd": 6.84, "Mo": 0.52}}, "list_of_orders": [{"order": "the ground state's order (spins opposed in half of the Mo–Mo pairs at 6.03 Å, all at 6.09 Å and none of the Gd–Mo pairs at 4.22 Å)", "energy_meV_per_magnetic_atom": -10.6}, {"order": "spins opposed in half of the Mo–Mo pairs at 6.03 Å, all at 6.09 Å and all of the Gd–Mo pairs at 4.22 Å", "energy_meV_per_magnetic_atom": -9.3}, {"order": "spins opposed in half of the Mo–Mo pairs at 6.03 Å, half at 6.09 Å and half of the Gd–Mo pairs at 4.22 Å", "energy_meV_per_magnetic_atom": -6.1}, {"order": "spins opposed in all of the Mo–Mo pairs at 6.03 Å, none at 6.09 Å and none of the Gd–Mo pairs at 4.22 Å", "energy_meV_per_magnetic_atom": -4.7}, {"order": "Gd opposed to Mo (spins opposed in none of the Mo–Mo pairs at 6.03 Å, none at 6.09 Å and all of the Gd–Mo pairs at 4.22 Å)", "energy_meV_per_magnetic_atom": -3.7}, {"order": "parallel spins", "energy_meV_per_magnetic_atom": 0}]}, "structure": {"cell": {"a": 6.087, "c": 8.45}, "sites": [["Ra", "4d", 0, 0.5, 0.25], ["Gd", "2a", 0, 0, 0], ["Mo", "2b", 0, 0, 0.5], ["O", "4e", 0, 0, 0.2733], ["O", "8h", 0.2645, 0.2645, 0]], "relaxed_in": "r²SCAN+U (U = 2.7 eV on Mo)", "starting_structure": "a guess, made by putting other elements into another crystal's structure, with its cell estimated from like compounds, by learned potentials and a fit to DFT's volumes"}, "ground_state": {"method": "r²SCAN+U", "program": "dft", "energy_above_hull_meV_per_atom": 0}, "notes_on_the_results": {"notes": ["By their coarse meshes of k-points, the list's energies can be several meV off.", "The crystal's relaxation began in space group P-1 with 10 atoms in the primitive cell, and ended within 0.03 Å of the higher symmetry of space group I4/mmm.", "Mo spins are opposed in half of the Mo–Mo pairs at 6.03 Å and in all at 6.09 Å. Gd spins are opposed in half of the Gd–Gd pairs at 6.03 Å and in all at 6.09 Å. The spins form alternating (1 −1 0) layers, 4.3 Å apart.", "This is the lowest state found from seven collinear starts. The list's distances and energies, per Gd or Mo atom, are from rougher runs with fewer k-points, on the structure relaxed from parallel spins. With the two compared states relaxed and with the full k-points, this state lies 10.7 meV per Gd or Mo atom below parallel spins. The list leaves out further states, from +1.7 up.", "The electrons with a U may settle in several states, and this is the lowest that a search found in this cell."]}}